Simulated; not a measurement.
{"formula": "Hf2InC", "space_group": "P6_3/mmc", "property": "Seebeck coefficient against doping and temperature", "of": {"carriers": "electrons"}, "method": {"name": "Boltzmann equation at a constant relaxation time, on r²SCAN's bands with spin–orbit coupling", "program": "The DFT code and BoltzTraP2 26.3.1", "known_error": "In our tests on six undoped semimetals at 300 K, it had the wrong sign in four, and missed the measured coefficients by 9 to 177 μV/K. In later tests with the DFT code on ScAs and WSi₂, whose bands overlap by over 1 eV, it had the right signs, and missed their small coefficients by up to 7 μV/K. Our only test on a doped crystal whose bands overlap by over 0.1 eV in r²SCAN was Cu₃SbSe₄, which is really a semiconductor, and there it missed measured coefficients by up to 340 μV/K. Our checks add no k-points between the lines that a note describes, so a value can occasionally be off by several times what they show, above all where many bands cross near an edge, as in a supercell."}, "notes": ["Each mass is that of one parabolic band with as many electrons and the same conductivity or Seebeck coefficient. Those are of the electrons alone, and count the undoped crystal's own among them. The Seebeck mass is null where no such band was found.", "The values without an axis are for grains of all orientations side by side.", "While one sign of carrier conducts, the coefficient depends on how the relaxation time changes with energy, and not on its length. The second set of values has scattering in proportion to the density of states, which in doped crystals missed measurements by more, nearly always falling short, and sometimes had the wrong sign. Among undoped semimetals it had the measured sign in CoSi, NbP, NbAs, TaAs and ScAs, but on r²SCAN's bands not in Fe₂VAl.", "Doping only moves the Fermi level in the static crystal's bands, which is crude at 10²¹ per cm³. Phonon drag and polarons are left out, and whether the crystal can be so doped or so heated isn't calculated."], "caution": "Some of these results are doubtful; see the notes after them.", "structure": {"cell": {"a": 3.314, "c": 14.784}, "sites": [["Hf", "4f", "1/3", "2/3", 0.5824], ["In", "2c", "1/3", "2/3", 0.25], ["C", "2a", 0, 0, 0]], "relaxed_in": "r²SCAN", "starting_structure": "a calculated one from the Materials Project"}, "values": {"net_doping_per_cm3": [1e+18, 1e+19, 1e+20, 1e+21], "seebeck_coefficient_microvolt_per_K": {"300 K": [1, 1, 1, 2], "600 K": [4, 4, 4, 4], "900 K": [7, 7, 7, 7]}, "seebeck_coefficient_with_scattering_by_density_of_states_microvolt_per_K": {"300 K": [-3, -3, -4, -2], "600 K": [-4, -4, -4, -2], "900 K": [-4, -4, -4, -1]}, "seebeck_coefficient_by_axis_microvolt_per_K": {"a": {"300 K": [3, 3, 3, 3], "600 K": [6, 6, 6, 7], "900 K": [11, 11, 11, 11]}, "c": {"300 K": [-22, -22, -21, -14], "600 K": [-32, -32, -32, -27], "900 K": [-36, -36, -36, -36]}}, "conductivity_over_relaxation_time_1e18_per_ohm_m_s": {"300 K": [350, 350, 350, 340], "600 K": [350, 350, 350, 340], "900 K": [350, 350, 350, 340]}, "conductivity_over_relaxation_time_by_axis_1e18_per_ohm_m_s": {"a": {"300 K": [480, 480, 480, 470], "600 K": [480, 480, 480, 470], "900 K": [480, 480, 480, 470]}, "c": {"300 K": [73, 73, 75, 87], "600 K": [73, 74, 75, 87], "900 K": [76, 76, 77, 87]}}, "undoped_seebeck_coefficient_microvolt_per_K": {"300 K": 1, "600 K": 4, "900 K": 7}, "undoped_seebeck_coefficient_with_scattering_by_density_of_states_microvolt_per_K": {"300 K": -3, "600 K": -4, "900 K": -4}, "undoped_seebeck_coefficient_by_axis_microvolt_per_K": {"a": {"300 K": 3, "600 K": 6, "900 K": 11}, "c": {"300 K": -22, "600 K": -32, "900 K": -36}}, "undoped_conductivity_over_relaxation_time_1e18_per_ohm_m_s": {"300 K": 350, "600 K": 350, "900 K": 350}, "undoped_conductivity_over_relaxation_time_by_axis_1e18_per_ohm_m_s": {"a": {"300 K": 480, "600 K": 480, "900 K": 480}, "c": {"300 K": 73, "600 K": 73, "900 K": 76}}, "undoped_carriers_of_each_sign_per_cm3": {"300 K": 8.7e+21, "600 K": 8.7e+21, "900 K": 8.7e+21}, "fermi_level_above_the_conduction_band_bottom_eV": {"300 K": [1.25, 1.25, 1.26, 1.32], "600 K": [1.25, 1.25, 1.26, 1.33], "900 K": [1.25, 1.25, 1.26, 1.33]}, "conductivity_mass_in_electron_masses": {"300 K": [1.7, 1.7, 1.7, 1.7], "600 K": [1.7, 1.7, 1.7, 1.7], "900 K": [1.6, 1.6, 1.6, 1.7]}, "seebeck_mass_in_electron_masses": {"300 K": [0.66, 0.66, 0.65, null], "600 K": [0.39, 0.39, 0.4, 0.4], "900 K": [0.23, 0.23, 0.24, 0.33]}, "overlap_of_these_bands_eV": 2.53}, "ground_state": {"method": "r²SCAN", "program": "dft", "energy_above_hull_meV_per_atom": 0, "magnetic_order": "none"}, "notes_on_the_results": {"notes": ["The undoped crystal's own electrons and holes change the coefficient by 10 μV/K or more up to 10²¹ per cm³ at 300 K, up to 10²¹ at 600 K and up to 10²¹ at 900 K, and the second set's often at heavier doping and lower temperature too. Those values, of which some even have their sign reversed, hang on the overlap, and on giving electrons and holes the same relaxation time. r²SCAN can close a real gap.", "The bands have an overlap of 2.53 eV, against an overlap of 2.63 eV without spin–orbit coupling. A narrow gap or an overlap can change much with the method, and these results with it.", "The sums count the calculated bands' states within 1.2 eV of the band edges, with BoltzTraP2's limit on the Fermi function's argument (fd._FD_XMAX) set to 60. For the second set, our script finds the mean squared velocity at each energy in bins of 0.005 meV, on up to eight randomly shifted k-meshes.", "BoltzTraP2 interpolated the bands from 2,436 k-points that symmetry leaves distinct, and misses further points in and around the overlap by about 3 meV. The crystal's lattice planes lie up to 14.8 Å apart, so each k-point near a band edge was put on a line of 12 across the zone, at right angles to those planes. As a check, the sums were repeated with lines of half as many, and with a Fourier series that is smoother from one line to the next, and on a coarser mesh of the interpolated bands, each time with other random shifts. That changes the given tables of Seebeck coefficients and conductivities by 2% or less, with a coefficient's size taken as at least 86 μV/K and at most 500.", "If the real crystal has a gap, even HSE06 may leave it too narrow or closed, since the structure was relaxed without one, which can move the bonds that set it.", "The undoped values hang on the overlap, and the coefficient above all on the assumption that electrons and holes have the same relaxation time. At 300, 600 and 900 K the two sets disagree even in its sign, so the bands alone don't settle it.", "No doping that was calculated gives the coefficient the carriers' own sign, so they have no power factor."]}, "run_times": {"this_property": ["r²SCAN+SOC single point with band energies, 4 runs (8 atoms, 441 k-points): from 18 s (bands at 32 k-points) to 44 s (bands at 252 k-points) on 16 vCPUs (AMD EPYC), summing to 2.2 min.", "r²SCAN+SOC single point with band energies, 7 runs (8 atoms, 441 k-points, bands at 248 k-points): 3.0 to 5.8 min each on 4 vCPUs (Intel Xeon), summing to 30 min.", "BoltzTraP2, band interpolation and Boltzmann transport, 3 runs (8 atoms, 10 bands): from 2.4 min to 4.0 min (both of those: 2,436 irreducible k-points) on 4 vCPUs (AMD EPYC), summing to 9.3 min.", "BoltzTraP2, band interpolation and Boltzmann transport (8 atoms, 10 bands, 2,436 irreducible k-points): 4.0 min on 16 vCPUs (AMD EPYC).", "Together these used 4.3 vCPU-hours."]}}